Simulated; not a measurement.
{"formula": "Pd4PtAu4", "space_group": "I4/mmm", "property": "orbital make-up of the electronic states", "method": {"name": "r²SCAN, with Löwdin's projections of the states", "program": "our DFT code", "known_error": "In our tests on 61 crystals, our DFT code and VASP agreed within 0.05 eV on a centre and 1 point on a share nine times in ten, but another choice of orbitals often changes a share by 10 to 60% of itself, and typically moves a centre by 0.1 eV, or by 0.3 for an early metal's d and 0.7 for a metal's p."}, "notes": ["Our DFT code projects the states on free atoms' orbitals, made orthogonal by Löwdin's method, and our own script averages over energy, so counts and shares are approximate.", "A shell's centre is the mean energy of the middle 80% of its filled states, over all its element's atoms, and its marks are the means around their 10% and 90% points. Its count includes its share of the bonds, so a formally empty shell has one too.", "Energies are from the Fermi level, and states are counted down to −12 eV. A shell may have gaps between its marks, so its centre is a mean and needn't be a level. Weight in a distant band can pull a mark far out, and the centre too.", "Densities of states are of both spins, and are converged to about 5%, except beside narrow peaks and in dips. Those at the Fermi level are averaged over about 0.1 eV, so beside a steep edge they take in its tail.", "The rest of the states lies in shells that aren't named, such as most elements' outer s, or in no orbital, as between the atoms. Most metals' empty p shells aren't projected on, so their neighbours' counts and shares take in part of that weight.", "These states are calculated without spin–orbit coupling, which would split Au 5d and Pt 5d."], "structure": {"cell": {"a": 8.547, "c": 3.958}, "sites": [["Pd", "8h", 0.3352, 0.3352, 0], ["Pt", "2a", 0, 0, 0], ["Au", "8i", 0.3289, 0, 0]], "relaxed_in": "r²SCAN", "starting_structure": "a calculated one from the Alexandria database"}, "values": {"filled_shells": {"Pd 4d": {"electrons_per_atom": 9.4, "centre_eV": -2.2, "lower_mark_eV": -4.8, "upper_mark_eV": -0.5}, "Pt 5d": {"electrons_per_atom": 9.1, "centre_eV": -2.53, "lower_mark_eV": -5.0, "upper_mark_eV": -0.4}, "Au 5d": {"electrons_per_atom": 9.7, "centre_eV": -4.01, "lower_mark_eV": -5.8, "upper_mark_eV": -1.4}}, "states_at_the_fermi_level_per_eV_per_atom": 0.54, "mean_states_per_eV_per_atom_in_ranges_from_the_fermi_level": {"−1.5 to 0 eV": 1.56, "−0.3 to 0 eV": 0.89, "0 to 0.3 eV": 0.47, "0 to 1.5 eV": 0.33}, "shares_at_the_fermi_level_percent": {"Pd 4d": 54, "Pt 5d": 21, "Au 5d": 9, "the rest": 16}, "states_at_the_fermi_level_per_eV_per_atom_of_its_element": {"Pd 4d": 0.65, "Pt 5d": 1.0, "Au 5d": 0.11}}, "ground_state": {"method": "r²SCAN", "program": "our DFT code", "energy_above_hull_meV_per_atom": 34, "magnetic_order": "none"}, "notes_on_the_results": {"notes": ["Within 1.5 eV of the Fermi level the density of states, per eV and atom and averaged over about 0.1 eV, is highest (2.69) at −0.55 eV. It stays above half of that from −1.13 to −0.28 eV. Within 1.5 eV of the Fermi level it is lowest (0.23) at the upper end of that range."]}, "run_times": {"this_property": ["Our DFT code, r²SCAN single point with density of states (9 atoms, 10×10×10 k-mesh, 18×18×18 k-mesh for the density of states): 30 s on 16 vCPUs (AMD EPYC)."]}}